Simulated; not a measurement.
{"formula": "NbN", "space_group": "I4_1md", "property": "dielectric response", "method": {"name": "r²SCAN perturbation theory, at 0 K", "program": "dft"}, "notes": ["In our tests on crystals that have gaps under 1.5 eV and no Pb or Bi, the electronic permittivity was up to 40% off.", "The indices and the reflectance, at normal incidence, hold well below the gap and above the vibrations, and the polarisability is by Clausius and Mossotti's relation. A single permittivity is a mean over directions, and the single index and the reflectance follow from the mean electronic permittivity. The principal indices are listed lowest first, and the birefringence is their spread.", "Tensors have x along a and y in the plane of a and b, and a Born tensor is that of the atom at its site's listed position, with a row for each direction of the field.", "The listed frequencies are harmonic, at Γ and transverse, with each degenerate set given once. Stability away from Γ wasn't calculated.", "The static permittivity is for a cell that keeps its shape, so it leaves out any part from a piezoelectric strain."], "caution": "Some of these results are doubtful; see the notes after them.", "values": {"static_permittivity": 25.1, "electronic_permittivity": 22.2, "ionic_permittivity": 2.88, "refractive_index": 4.71, "principal_refractive_indices": [4.532, 4.799, 4.799], "birefringence": 0.267, "reflectance_below_the_gap": 0.422, "electronic_polarisability_Å3_per_formula_unit": 4.55, "static_permittivity_tensor": [[26.9, 0, 0], [0, 26.9, 0], [0, 0, 21.4]], "electronic_permittivity_tensor": [[23.0, 0, 0], [0, 23.0, 0], [0, 0, 20.5]], "born_charges_e": [{"site": "Nb", "mean": 1.89, "tensor": [[1.83, 0, 0], [0, 2.72, 0], [0, 0, 1.12]]}, {"site": "N", "mean": -1.89, "tensor": [[-1.6, 0, 0], [0, -2.95, 0], [0, 0, -1.12]]}], "infrared_active_frequencies_cm-1": [220, 514, 529, 531], "permittivity_that_each_adds": [0.05, 1.62, 0.28, 0.94], "other_optical_frequencies_cm-1": [363, 585], "highest_polar_longitudinal_frequency_cm-1": 564}, "structure": {"cell": {"a": 2.904, "c": 10.308}, "sites": [["Nb", "4a", 0, 0, 0], ["N", "4a", 0, 0, 0.4184]], "relaxed_in": "r²SCAN", "starting_structure": "a calculated one from the Alexandria database"}, "ground_state": {"method": "r²SCAN", "program": "dft", "energy_above_hull_meV_per_atom": 40, "magnetic_order": "none"}, "notes_on_the_results": {"notes": ["The k-mesh may be coarse for the vibrations. It wasn't refined further, since a small error in their forces would change the static permittivity by under 4%.", "The least direct gap is only 0.86 eV in r²SCAN, whose gaps are usually too narrow, so the electronic permittivity and the figures that grow with it may be too large. In our tests r²SCAN's ε∞ was 7% above measurement in GaAs, but 29% in Cu₂O, whose band edge has d states.", "Of the 2.88 that the ions add to the mean permittivity, 1.62 comes from the vibration at 514 cm⁻¹ (kinetic energy 94% N), 0.94 from that at 531 cm⁻¹ (89% N and 11% Nb) and 0.28 from that at 529 cm⁻¹ (87% N and 13% Nb). The polar vibrations' mean frequency, weighted by what each adds and taken over inverse squares, is 521 cm⁻¹. That leaves out those under 514 cm⁻¹, which together add only 0.05.", "The lowest optical vibration's kinetic energy is 96% Nb, and the highest one's 97% N.", "The remaining notes are on the crystal's structure and ground state.", "The crystal lies 40 meV per atom above another structure of this formula, one built by analogy with a form of TaN, in space group P-62m.", "Another structure of this formula, one from the Materials Project in space group P-6m2, lies 34 meV per atom below the crystal.", "At its size, the gap in r²SCAN is typically 20 to 40% too narrow, by our tests, and can be under half the real one."], "on_the_method": {"known_error": "In our tests against measurements, in r²SCAN, electronic permittivities over 5, in transition metals' compounds, were typically 16% too high (12 crystals), and static ones from 20 to 40 were 16% off (20, mostly measured at room temperature)."}}, "run_times": {"this_property": ["r²SCAN DFPT Γ-point phonons, permittivity and Born charges with their ground state (4 atoms, 512 k-points, 4,096-point k-mesh for the density and further k-points of its own for the field's response): 2.2 min on 4 vCPUs (Intel Xeon)."]}}